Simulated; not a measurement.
{"material": "amorphous Si₀.₉Mg₀.₁O₁.₉ on SiGe₃", "family": "amorphous insulators on silicon, germanium and other cubic channels", "design": {"channel": "SiGe3", "host": "Si", "guest": "Mg", "share": 0.1, "nitrogen": 0}, "what": "band alignment of amorphous Si₀.₉Mg₀.₁O₁.₉ and SiGe₃(001), as the mean of 10 stacks", "method": "A stack is periodic, with two abrupt interfaces on SiGe₃(001), and has no native oxide, interlayer, hydrogen or fixed charge. The insulator has just enough extra anions to take the electrons of the faces' cut bonds. The channel is an unstrained, ordered cell of eight atoms, and not a random alloy. The insulator was melted and quenched between the faces by the learned potential PET-MAD, with every mass set to 25 u, under restraints that keep the channel whole, its back bonds free of anions, the anions apart and the film unpolarised. Then r²SCAN relaxed it for up to about eight steps at one k-point, with the channel's inner planes held, and lined up the two sides by the potentials at their atoms. The insulator's edges are medians over 6 cells of the glass alone, which PET-MAD quenched and r²SCAN relaxed. They are from PBE0 with 1/ε∞ of exact exchange, in one snapshot of PET-MAD's zero-point and 300 K vibrations. The channel's edges are HSE06's at r²SCAN's lattice, with the valence edge raised as spin–orbit coupling raises r²SCAN's. The code is our DFT code, but for the channel's lattice and spin–orbit shift and the glass's ε∞, which are VASP's. The optical permittivity is from r²SCAN in VASP.", "check_against_measurements": {"summary": "This method failed its check, against internal photoemission from one group on 12 channels and photoemission from seven groups on silicon. Between channels, a change in the insulator's conduction edge over the channel's valence edge was 0.68 eV off (root mean square), where 0.5 was allowed and predicting no change gives 0.70. A change of insulator was 0.69 eV off for electrons, against 0.64, and 0.87 for holes, against 0.92. Without silica, both were about twice as far off as predicting no change. Against internal photoemission, the conduction edges of insulators other than silica lay 0.5 eV too low on silicon, on average, and 0.5 eV too high on germanium. Barriers for holes were 0.7 eV too high on average, and Al₂O₃'s and HfO₂'s on silicon 0.9 to 2.3 eV too high. Nine of the alloy channels weren't compared, SiGe among them. The channel's gap, which the barrier for electrons subtracts, is unchecked, as are the density, the permittivity and the bonds.", "properties": {}}, "caveats": ["The potential feels no long-range field, and it sets where the ions near the interface end up, and so the interface's dipole. Melting eight pairs again in r²SCAN moved their mean barriers by up to 0.7 eV, and the standard errors leave that out.", "A stack has a gap if r²SCAN gives it over 0.3 eV at its one k-point. The others are averaged in, and the mean is unsound if they are the majority.", "By our own rule, a cell is partly crystallised if its cations' strongest Bragg peak is over half a perfect crystal's. Glassy ones have 0.15 to 0.4 of it, and some lie between.", "The hybrid's gaps of these glasses can miss those of real films by about 2 eV either way. Silica's is 9.9 eV against a measured 8.9 (Afanas'ev and Stesmans, 2000)."], "percent_of_stacks_with_a_gap": 50.0, "channel_gap_ev": 0.817, "values": {"electron_barrier_ev": 3.757, "hole_barrier_ev": 4.295, "insulator_gap_ev": 8.87, "density_g_cm3": 2.335, "optical_permittivity": 2.215}, "standard_errors_of_sampling": {"electron_barrier_ev": 0.249, "hole_barrier_ev": 0.287, "insulator_gap_ev": 0.204, "density_g_cm3": 0.037, "optical_permittivity": 0.021}, "standard_deviation_between_stacks_ev": 0.76, "with_the_glass_edges_from": {"r2scan": {"electron_barrier_ev": 2.637, "hole_barrier_ev": 1.723}, "hse06": {"electron_barrier_ev": 2.87, "hole_barrier_ev": 2.584}, "dielectric_dependent_pbe0_at_rest": {"electron_barrier_ev": 3.906, "hole_barrier_ev": 4.37}}, "partly_crystallised_but_counted_with_the_rest": {"stacks": "0 of 10", "cells_of_the_glass": "0 of 6"}, "definitions": "The barrier for holes is the channel's valence edge less the insulator's, and that for electrons is the insulator's conduction edge less the channel's. By our own rule, the glass's valence edge passes over one filled level for every 20 anions, which in oxides usually puts it 0.2 to 0.7 eV under the highest, and with nitrogen can put it further. Its conduction edge passes over up to as many empty levels that are spread over fewer than ten atoms.", "run_times": ["r²SCAN and HSE06 on the channel's crystal in our DFT code (8 atoms): 227 s on 16 vCPUs (AMD EPYC).", "melt, quench and vibrations of the glass with PET-MAD, 6 runs (116 atoms): 1,085 to 1,237 s each on 4 vCPUs (Intel Xeon).", "r²SCAN relaxation of the glass in our DFT code, 6 runs (116 atoms): 180 to 485 s each on 16 vCPUs (AMD EPYC, Intel Xeon).", "levels of the glass in our DFT code, once with HSE06 and twice with dielectric-dependent PBE0, 6 runs (116 atoms): 208 to 313 s each on 16 vCPUs (AMD EPYC).", "melt and quench of the insulator on the channel with PET-MAD, 10 runs (243 atoms): 544 to 1,040 s each on 16 vCPUs (AMD EPYC, Intel Xeon).", "r²SCAN relaxation of the stack in our DFT code, 10 runs (243 atoms): 198 to 669 s each on 16 vCPUs (AMD EPYC, Intel Xeon)."]}